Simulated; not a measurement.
{"film": "amorphous In–Ga oxide (In:Ga = 1:5)", "defect": "one added H", "method": "Plane-wave PAW DFT in VASP 6.6.1, with the potentials In_d, Ga_d_GW, Zn, O and H, at 450 eV, in a periodic amorphous cell of about 72 metal atoms, made self-consistent at the one k-point (¼, ¼, ¼). Each run begins with a rough one in PBEsol, which in a charged cell gives a BRMIX warning, as it starts from neutral atoms. Every run is a single point at a structure that r²SCAN relaxed in our DFT code, in a cell that a learned potential had quenched. A defect's structure is a minimum from a search about one site. It needn't be the lowest there, nor its charge the stable one. The cell has one defect for about 100 O, and a uniform background cancels any charge. Its O are matched to the perfect film's by the least movement, which also names any vacant site, and a distance from the defect is from the nearest of that site and its H. r²SCAN and LAK are meta-GGAs, and HSE06 is a screened hybrid. A shift is a core electron's binding energy, as XPS sees it, less its element's mean in the perfect cell. An initial-state shift has no hole, and is that of the depth of r²SCAN's 1s level, for the metals too. A shift with the hole comes from the cost in total energy of taking an electron from one atom's O 1s, In 3d, Ga 2p or Zn 2p shell and out of the cell, while the valence electrons relax, without spin, and the atoms and the other core electrons are held. That cost less the 1s level's depth is set against its mean over eight O, or two atoms of that metal, drawn at random from the perfect cell, and the difference is added to the initial-state shift. A defect's cell is aligned with the perfect one on the levels of the half of the atoms that lie furthest from the defect. The atoms described are any hydroxyl's O, the nearest metal to any H on metal and, where electrons are trapped, the nearby metal or pair of metals whose spheres gain most s electrons in r²SCAN. Beside an H, those must also match the metals that hold the electrons in our DFT code. If that leaves no O or no metal, the most changed one is added, which is that within 4 Å whose 1s level the defect moves most, up or down. In, Ga and Zn count as bonded to O within 2.65, 2.35 and 2.5 Å, and to H within 2.45, 2.2 and 2.25, and H to O within 1.3.", "film's_making": "The film is modelled by 8 cubic, periodic and stoichiometric cells of 180 atoms, with no surface and no hydrogen of their own. A learned potential cooled each from a melt, at 10 K/ps from 1,900 to 700 K, at no pressure. r²SCAN relaxed the cells to zero pressure, though a cube keeps a shear stress of about 1 GPa, and aged them: it put a vacancy (neutral, and +2) or a proton at each O, or a hydride beside each metal atom, relaxed, undid that and relaxed again, and kept any form that was over 0.04 eV lower with no O–O or metal–metal bond. A wider search can still find lower ones. A sputtered or ALD film isn't made so, and its structure may differ.", "known_errors": "An initial-state shift can have the wrong sign beside a defect: in our first 450 or so defects, r²SCAN's hole added 0.4 to 1.0 eV at a hydroxyl, and took 0.3 to 1.0 eV from a metal with trapped electrons, 0.2 ± 0.1 from a hydride's metal and 0.1 ± 0.2 from an O beside a vacancy. Beside a charged defect that was alone, with no free carriers, the shifts would be roughly 0.2 eV higher for each positive charge and lower for each negative one, which can be 100% of them, and that isn't added. The few drawn atoms leave the zero of the shifts with a hole unsure by about 0.04 eV, or 8% of a shift of 0.5 eV. In five defects' cells, a cutoff of 600 eV or four k-points moved r²SCAN's shifts by at most 0.01 eV, or 2% of their mean size. Between gases, such shifts were within about 5% of those of PySCF with all electrons, though each metal had only two or three gases. No larger cell was tried, and no second code has repeated a film.", "lab_check": "Against hydroxyls' measured O 1s shifts in eight crystalline hydroxides and oxyhydroxides, r²SCAN's were 14% (0.16 eV) off on average, mostly too small, which passes our bar of 25%. LAK's and HSE06's were 12% off. In amorphous InGaZnO₄, ZnGa₂O₄ and ZnAl₂O₄, seven separations of O 1s from a metal's line, less the same in that metal's own oxide, were 92% (0.23 eV) off in r²SCAN, which misses that bar, though the sources themselves scatter by 0.1 to 0.3 eV. The shifts of metal–metal bonds in GaSe and InSe had the right sign and were 33% too small, but are too few for a test. No shift at a vacancy or a hydride was checked.", "series": "XPS shifts: added H atoms in amorphous In–Ga oxide (In:Ga = 1:5)", "cell": {"name": "cell 1, site 81", "atoms_with_no_defect": "In12 Ga60 O108", "side_Å": 12.97, "film's_density_g/cm³": 5.5}, "charge": "−1", "hydrogen_is": "a hydroxyl", "atoms_within_4_Å_of_the_defect_or_described_below,_by_their_numbers_in_this_cell,_xyz_in_Å": "H 180: 0.00 0.00 0.00; O 134: 0.25 0.03 0.97; O 172: -0.08 0.02 -1.57; Ga 23: 2.08 -0.38 0.84; Ga 69: -1.20 -0.96 1.81; O 81: 1.64 -1.88 -0.53; O 139: -2.43 -0.68 0.35; In 7: -0.52 2.09 -1.52; O 178: 2.51 0.58 -0.67; Ga 60: 1.78 -0.41 -2.14; Ga 45: 0.07 -2.93 -0.53; O 102: -0.63 -2.76 1.21; O 80: -1.91 2.43 0.00; Ga 48: -2.90 1.08 0.83; Ga 63: -1.04 -0.94 -2.88; O 165: -1.98 0.63 2.45; O 119: -1.05 -2.65 -1.99; O 105: 2.29 -1.48 2.31; O 123: 0.72 3.53 -0.43; O 89: -0.16 -1.48 3.41; O 140: -2.83 -0.48 -2.42; O 176: 0.76 -1.40 -3.50; Ga 35: 0.44 2.12 -3.81", "about_this_form": ["Its H is bonded as at charge +1, and metals nearby trap the two further electrons. Except in Ga-rich films with no In, such forms nearly always lie over their site's form at +1 in HSE06, even with the Fermi level at the conduction edge."], "atoms": [{"line": "O 1s of atom 134", "is": "a hydroxyl's O", "neighbours_(and_how_many_O_each_metal_has)": "Ga at 1.88 Å (5 O), Ga at 1.95 Å (6 O); H at 1.004 Å", "from_the_defect_Å": 1.0, "in_the_perfect_film": "Ga at 1.85 Å (5 O), Ga at 1.94 Å (6 O), In at 2.06 Å (5 O)", "moved_from_there_Å": 0.15, "initial-state_shift_in_r²SCAN_eV": 0.02, "of_which_the_change_from_the_perfect_film_eV": 0.09, "shift_with_the_hole_eV": {"r²SCAN": 0.56, "LAK": 0.67, "HSE06": 0.55}}, {"line": "In 3d of atom 7", "is": "a metal with a share of the trapped electrons", "neighbours": "O at 2.09, 2.12 and 2.19 Å; nearest metal Ga at 2.48 Å", "from_the_defect_Å": 2.64, "in_the_perfect_film": "O at 2.06, 2.09, 2.10, 2.11 and 2.41 Å; nearest metal Ga at 3.08 Å", "moved_from_there_Å": 1.27, "s_electrons_gained_in_r²SCAN": 0.19, "initial-state_shift_in_r²SCAN_eV": 0.19, "of_which_the_change_from_the_perfect_film_eV": -0.23, "shift_with_the_hole_eV": {"r²SCAN": -0.25, "LAK": -0.27, "HSE06": -0.28}}, {"line": "Ga 2p of atom 35", "is": "a metal with a share of the trapped electrons", "neighbours": "O at 1.85, 1.86 and 1.87 Å; nearest metal In at 2.48 Å", "from_the_defect_Å": 4.38, "in_the_perfect_film": "O at 1.82, 1.83, 1.85 and 1.88 Å; nearest metal Ga at 2.89 Å", "moved_from_there_Å": 0.28, "s_electrons_gained_in_r²SCAN": 0.1, "initial-state_shift_in_r²SCAN_eV": -0.18, "of_which_the_change_from_the_perfect_film_eV": -0.26, "shift_with_the_hole_eV": {"r²SCAN": -0.64, "LAK": -0.74, "HSE06": -0.68}}], "other_atoms_within_4_Å": {"columns": "the atom (and its neighbours), its distance from the defect in Å, its initial-state shift in r²SCAN, and the change in that from the perfect film, in eV", "rows": ["O 172 (InGa2) 1.58 -0.52 -1.14", "Ga 23 (5 O) 2.27 -0.07 -0.20", "Ga 69 (6 O) 2.38 -0.47 -0.08", "O 81 (InGa3) 2.55 -0.16 -0.51", "O 139 (Ga3) 2.55 -0.77 -0.07", "O 178 (InGa2, was In2Ga2) 2.67 -0.51 -0.91", "Ga 60 (6 O, was 5 O) 2.81 -0.52 -0.67", "Ga 45 (4 O) 2.98 0.34 -0.15", "O 102 (Ga4) 3.08 0.55 -0.10", "O 80 (InGa2) 3.10 0.22 0.12", "Ga 48 (5 O) 3.20 -0.43 0.07", "Ga 63 (5 O) 3.21 -0.10 -0.31", "O 165 (Ga3) 3.21 -0.59 -0.03", "O 119 (Ga3) 3.48 0.16 -0.18", "O 105 (InGa2) 3.58 -0.09 -0.06", "O 123 (InGa2) 3.63 0.27 -0.47", "O 89 (In2Ga2) 3.72 -0.15 -0.04", "O 140 (Ga3) 3.75 -0.38 0.02", "O 176 (Ga3) 3.85 -0.43 -0.54"]}, "initial-state_shifts_in_r²SCAN_of_the_cell's_107_O_other_than_a_hydroxyl's": {"mean_change_from_the_perfect_film_of_the_13_within_4_Å_eV": -0.3, "greatest_eV": {"here": 0.81, "at_the_same_sites_in_the_perfect_film": 0.76}, "number_over_+0.8_eV": {"here": 1, "at_the_same_sites_in_the_perfect_film": 0}}, "rough_addition_to_the_shifts_beside_the_defect_if_it_were_alone,_with_no_background_or_free_carriers,_as_a_point_charge_in_the_film's_calculated_static_permittivity_eV": -0.22, "mean_seconds_for_one_hole_on_16_vCPUs,_with_the_last_two_starting_from_r²SCAN's_orbitals": {"the start in PBEsol": 358, "r²SCAN": 526, "LAK": 587, "HSE06": 3256}, "run_times": ["r²SCAN ground state, with core levels and field gradients, in VASP, 2 runs (180 to 181 atoms): 590 to 679 s each on 16 vCPUs (AMD EPYC, Intel Xeon).", "single points with a core hole in r²SCAN, then LAK, then HSE06, in VASP, 3 runs (181 atoms): 4,164 to 5,814 s each on 16 vCPUs (AMD EPYC).", "LAK ground state, with core levels and field gradients, in VASP (181 atoms): 819 s on 16 vCPUs (AMD EPYC).", "HSE06 ground state, with core levels and field gradients, in VASP (181 atoms): 2,700 s on 16 vCPUs (AMD EPYC)."]}